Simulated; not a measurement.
{"formula": "MgZnSe2", "space_group": "Pmn2_1", "property": "effective masses", "method": {"name": "r²SCAN+rVV10 without spin–orbit coupling or phonons, as the bare bands' conductivity masses, averaged over each edge's carriers at 300 K", "program": "The DFT code and BoltzTraP2 26.3.1", "known_error": "In our tests against HSE06 with spin–orbit coupling, r²SCAN's mean masses were 8% off for the electrons of 12 semiconductors and 13% off for the holes of nine, which were mostly too light."}, "notes": ["A carrier's mass is the harmonic mean over directions.", "The distance to the next band is the least at one k-point, among the states within 0.1 eV of the edge.", "The remaining notes are on the crystal's structure and ground state.", "The gap in r²SCAN+rVV10 is typically 20 to 30% too narrow, by our tests."], "values": {"electron_mass_mₑ": 0.18, "electron_masses_by_direction_mₑ": {"along a": 0.17, "along c": 0.19, "along b": 0.19}, "electron_density_of_states_mass_mₑ": 0.17, "effective_density_of_conduction_states_at_300_K_per_cm3": 1.8e+18, "conduction_bottom_at": "Γ", "distance_to_the_next_conduction_band_eV": 0.86, "hole_mass_mₑ": 0.87, "hole_masses_by_direction_mₑ": {"along a": 0.48, "along c": 1.0, "along b": 2.6}, "hole_density_of_states_mass_mₑ": 1.9, "effective_density_of_valence_states_at_300_K_per_cm3": 6.6e+19, "valence_top_at": "Γ", "distance_to_the_next_valence_band_eV": 0.0}, "structure": {"cell": {"a": 4.08, "b": 8.203, "c": 5.783}, "sites": [["Mg", "2a", 0, 0.1315, 0], ["Zn", "2a", 0, 0.6188, 0.004], ["Se", "2a", 0, 0.3832, 0.264], ["Se", "2a", 0, 0.8679, 0.2374]], "relaxed_in": "r²SCAN+rVV10", "starting_structure": "a calculated one from the Alexandria database"}, "ground_state": {"method": "r²SCAN+rVV10", "program": "dft", "energy_above_hull_meV_per_atom": 25, "magnetic_order": "none"}, "run_times": {"this_property": ["r²SCAN+rVV10 single point with band energies, 2 runs (8 atoms, 48 k-points): 8 s (bands at 1 k-point) and 13 s (bands at 60 k-points) on 4 vCPUs (AMD EPYC).", "r²SCAN+rVV10 single point with band energies, 5 runs (8 atoms, 48 k-points): from 8 s (bands at 256 k-points) to 15 s (bands at 320 k-points) on 16 vCPUs (AMD EPYC), summing to 55 s.", "BoltzTraP2, band interpolation and Boltzmann transport (8 atoms, 5 bands, 767 irreducible k-points): 28 s on 4 vCPUs (AMD EPYC).", "Together these used 18 vCPU-minutes."]}}